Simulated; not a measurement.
{"formula": "Mg4Ag2In5", "space_group": "P2/m", "property": "surface energy and work function", "of": {"face": "(1 0 -1)", "termination": "In, with Mg at 1.26 Å beneath it as cut"}, "method": {"name": "r²SCAN on a slab", "program": "dft", "known_error": "In our r²SCAN tests, work functions were 0.2 eV too low on average and up to 0.7 (37 faces of 16 crystals), and five elements' mean surface energies within 21% of measurement; compounds' are untested."}, "notes": ["The surface stress is rough: in our test on one face of a metal, it went from 0.8 to 1.9 N/m with the mesh and the thickness.", "The cut isn't flat, but goes round some atoms.", "The cut breaks 20.6 Mg–In (3.10 to 3.12 Å) and 15.4 In–In (3.09 to 3.49 Å) bonds per nm², for the two new faces together.", "The slab is bare and stoichiometric. A learned potential (PET-OMat) chose its cut and starting positions, from which r²SCAN relaxed it, with its middle held. A reconstruction may have been missed, and no other thickness was tried."], "values": {"surface_energy_J_per_m2": 0.6, "work_function_eV": 4.25, "tensile_surface_stress_averaged_over_directions_N_per_m": 1.3, "outer_atoms_move_out_from_slab_middle_A": {"In": 0.09}}, "structure": {"cell": {"a": 7.763, "b": 3.23, "c": 9.59, "beta": 92.75}, "sites": [["Mg", "2m", 0.2714, 0, 0.577], ["Mg", "2m", 0.2986, 0, 0.1348], ["Ag", "2n", 0.4179, 0.5, 0.3655], ["In", "1b", 0, 0.5, 0], ["In", "2n", 0.043, 0.5, 0.329], ["In", "2n", 0.352, 0.5, 0.8615]], "relaxed_in": "r²SCAN", "starting_structure": "a calculated one from the Alexandria database", "slab": {"atoms": 22, "thickness_A": 12.3, "surface_cell": {"a": 3.23, "b": 12.05, "gamma": 90.0}}}, "ground_state": {"method": "r²SCAN", "program": "dft", "energy_above_hull_meV_per_atom": 0, "magnetic_order": "none"}, "notes_on_the_results": {"notes": ["Another cut of this face gives 0.65 J/m²."]}, "run_times": {"this_property": ["The learned potential PET-OMat, first guess at the structure, which DFT may not use (11 atoms): 10 s on 4 vCPUs (Intel Xeon).", "The learned potential PET-OMat, screening and relaxations of candidate slabs, 3 runs (at most 112 atoms): from 43 s (1 face) to 6.0 min (15 faces) on 16 vCPUs, summing to 8.1 min.", "r²SCAN relaxation in a fixed cell, 8 runs (cell with vacuum): from 24 s (22 atoms, 60 k-points, 4 steps) to 1.8 min (44 atoms, 24 k-points, 4 steps) on 16 vCPUs (AMD EPYC), summing to 6.9 min.", "r²SCAN single point, 13 runs: from 18 s (11 atoms, 833 k-points) to 98 s (22 atoms, 119 k-points, cell with vacuum) on 16 vCPUs, summing to 9.4 min.", "Together these used 6.5 vCPU-hours.", "These runs were for 8 cuts of its faces together."]}}